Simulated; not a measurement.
{"series": "The resistivity of foreign atoms on the Ta site of Ta2Si", "what_changes": "the foreign element", "about": "These values are gathered from the members' own records, and the series may have further members that aren't given here. A pair of members is compared in the methods that have both. The methods disagree on it if two put it in opposite orders, each by more than any stated margin, and it's otherwise too close to tell if one is within that margin. Signs are counted likewise. A percentage is null where the mean size is within the margin. Agreement between methods doesn't show that they're right.", "quantities": [{"quantity": "the added resistivity in the dilute limit, in µΩ·cm per at.%, as a mean over directions", "methods_and_checks": ["The cold residual resistivity of a lone relaxed defect, by plane-wave PAW DFT, with no spin–orbit coupling. This method passed its lab check on elemental metals. The main method differed from the measured residual resistivities of 67 solutes and vacancies, in 12 elemental metals, by 30% on average, where our limit for passing is 35%. The 6 vacancies were off by a factor of 1.6 on average (5 too high), and the 12 solutes in cobalt by a factor of 1.6 on average (11 too low). The worst was a magnetic solute, too low by a factor of 4.9 in r²SCAN, but within a quarter in three other functionals. The main method differed from 6 less certain values, among them Ru's only two, by a factor of 2.3 on average. We found no measurement for Rh, Ir or a compound."], "members": [{"member": "C bound to a vacancy on the Ta site", "note": "Spin–orbit coupling, which these values lack, raises the small cell's by 28%. Another form lies within 0.04 eV, and may be the real one.", "r²SCAN": 65.3, "PBEsol": 67.9, "RPBE": 65.6, "LAK": 63.4}, {"member": "N bound to a vacancy on the Ta site", "note": "Spin–orbit coupling, which these values lack, raises the small cell's by 36%.", "r²SCAN": 69.9, "PBEsol": 73.8, "RPBE": 70.7, "LAK": 66.4}, {"member": "O bound to a vacancy on the Ta site", "note": "Spin–orbit coupling, which these values lack, raises the small cell's by 55%.", "r²SCAN": 67.8, "PBEsol": 73.0, "RPBE": 69.1, "LAK": 63.6}, {"member": "Cl bound to a vacancy on the Ta site", "note": "Spin–orbit coupling, which these values lack, raises the small cell's by 51%.", "r²SCAN": 65.0, "PBEsol": 73.8, "RPBE": 66.4, "LAK": 59.4}], "agreement": {"margin": 0.1, "all methods": {"on_each_member's_sign": {"agree": 4, "disagree": 0}, "on_each_pair's_order": {"agree": 3, "disagree": 2, "too_close_to_tell": 1}}, "PBEsol against r²SCAN": {"on_each_member's_sign": {"agree": 4, "disagree": 0}, "on_each_pair's_order": {"agree": 3, "disagree": 2, "too_close_to_tell": 1}, "mean_difference": 5.12, "mean_absolute_difference_as_percent_of_the_mean_size": 7.6, "mean_absolute_difference_in_changes_between_members_as_percent_of_their_mean_size": 115.7}, "RPBE against r²SCAN": {"on_each_member's_sign": {"agree": 4, "disagree": 0}, "on_each_pair's_order": {"agree": 5, "disagree": 1}, "mean_difference": 0.95, "mean_absolute_difference_as_percent_of_the_mean_size": 1.4, "mean_absolute_difference_in_changes_between_members_as_percent_of_their_mean_size": 22.1}, "LAK against r²SCAN": {"on_each_member's_sign": {"agree": 4, "disagree": 0}, "on_each_pair's_order": {"agree": 6, "disagree": 0}, "mean_difference": -3.8, "mean_absolute_difference_as_percent_of_the_mean_size": 5.7, "mean_absolute_difference_in_changes_between_members_as_percent_of_their_mean_size": 68.6}}}]}